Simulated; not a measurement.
{"material": "amorphous Zr₇₀P₂₄Ta₆", "family": "amorphous metals", "design": {"base": "Zr", "second": "Ta", "second_percent": 6, "third": "P", "third_percent": 24, "fourth": null, "fourth_percent": 0}, "nominal_atomic_percent": {"P": 24.0, "Ta": 6.0, "Zr": 70.0}, "method": "One cell of this glass, which learned potentials quenched from the melt and DFT then relaxed. One cell's values scatter about the glass's. So fast a quench leaves more disorder than a real glass has, and the composition may really crystallise or unmix. VASP then calculated the cells in r²SCAN at one k-point, without spin. A cell counts as relaxed if no force is over 0.15 eV/Å. For the moduli, our DFT code relaxed the atoms of this cell further, to a tolerance of 0.01 eV/Å, in r²SCAN at one k-point, at VASP's volume and with spin treated as in VASP. No atom moved by more than 0.02 Å. Our DFT code then relaxed the atoms again under each of six strains, at ±1%. A cell gives no moduli if an atom then moves by over 0.15 Å. One k-point is coarse for a metal, so a finer mesh could move the moduli either way. The moduli are Voigt's averages, an upper bound. Neighbours are counted within the mean of their solid-angle shells (but within 0.4 Å of the sum of their covalent radii for a pair of B or P with B, Si, P or Ge), and their means are over the atoms. The mean bond length averages each kind of bond's median. The formation energy is from the elements' crystals and molecules, whose runs had their own cutoff and k-meshes, with no correction.", "check_against_measurements": {"summary": "Against measurements on amorphous metals, this method's mean error, and its root-mean-square error in a change, were: density 3% high and 9% (31 cases); Young's modulus 9% low and 17% (58 cases, and 2 with no value). Over amorphous materials of all sorts, they were 1% high and 2% for 50 bond lengths, and 1% high and 13% for 53 coordination numbers. No formation energy or thermal conductivity was compared. Magnetisations were compared almost only for alloys rich in Fe, Co and Ni. The spins start parallel, so a dilute alloy can keep a moment here and really be no ferromagnet, as Co₄₅Y₅₅ did, with 0.12 T. Moduli for which DFT relaxed the atoms under strain, as here, weren't compared with measurements. In those that were, a learned potential proposed how the atoms shift, which relaxes them less fully, and so gives stiffer values. So this record's method is probably further below measured moduli, on average, than that comparison shows.", "properties": {"density": {"bar": "missed, with an error in a change of 9%, against a bar of 5.5% and 80% for predicting no change", "least_change_taken_as_resolved": "10%"}, "Young's modulus": {"bar": "unchecked", "least_change_taken_as_resolved": "22%"}}}, "atoms_in_the_cell": {"P": 24, "Ta": 6, "Zr": 70}, "density_g_per_cm3": 6.772, "youngs_modulus_gpa": 110.341, "mean_coordination": 12.0, "mean_bond_length_angstrom": 3.068, "formation_energy_ev_per_atom": -0.692, "bulk_modulus_gpa": 118.735, "shear_modulus_gpa": 41.016, "failures": [], "structure_from_the_learned_potential": {"cubic_cell_side_angstrom": 12.636, "positions_angstrom": {"P": [[8.528, 9.718, 9.206], [3.566, 11.388, 7.656], [2.784, 11.582, 3.668], [10.843, 11.108, 1.274], [2.515, 4.091, 8.114], [6.216, 11.988, 5.642], [0.787, 0.769, 1.194], [6.247, 3.794, 11.968], [1.464, 3.892, 11.752], [1.168, 9.25, 0.683], [10.919, 3.447, 1.39], [8.26, 0.973, 1.514], [9.61, 9.093, 3.715], [7.993, 1.746, 7.665], [10.391, 7.438, 12.379], [4.989, 8.274, 9.678], [5.906, 7.426, 0.573], [11.18, 3.37, 7.15], [1.935, 8.401, 5.569], [11.346, 10.667, 6.746], [11.319, 6.421, 3.856], [4.425, 0.859, 0.52], [0.118, 0.647, 9.776], [12.283, 6.217, 9.222]], "Ta": [[6.45, 7.457, 6.104], [3.981, 6.328, 1.949], [8.108, 0.198, 3.923], [5.65, 1.477, 11.109], [5.792, 7.623, 3.418], [2.949, 1.259, 2.384]], "Zr": [[6.191, 9.994, 7.82], [4.556, 3.409, 6.769], [3.781, 3.652, 0.458], [10.881, 0.964, 2.142], [8.148, 6.062, 11.679], [3.078, 8.771, 8.005], [12.022, 8.644, 4.942], [6.672, 1.993, 5.392], [5.085, 6.044, 11.208], [8.257, 8.081, 1.548], [8.806, 2.995, 12.394], [5.38, 9.7, 1.59], [11.887, 2.103, 11.906], [7.654, 12.208, 9.838], [0.324, 3.398, 9.239], [1.16, 6.054, 3.868], [3.733, 0.685, 5.439], [6.771, 5.153, 1.595], [1.392, 11.003, 5.979], [1.48, 6.19, 7.06], [8.447, 10.908, 1.978], [6.803, 9.107, 11.258], [11.393, 3.876, 4.152], [2.531, 8.842, 2.886], [2.134, 6.088, 10.173], [3.796, 6.616, 5.148], [3.509, 3.706, 3.712], [7.046, 3.512, 9.389], [5.525, 0.654, 8.086], [1.137, 3.377, 5.974], [3.441, 8.595, 12.009], [2.451, 1.235, 8.193], [12.582, 11.515, 12.082], [10.952, 11.088, 9.348], [3.957, 3.411, 10.063], [5.321, 12.15, 3.042], [6.04, 2.257, 2.056], [12.601, 8.636, 7.956], [11.141, 6.067, 6.656], [2.874, 11.352, 0.747], [9.353, 8.811, 6.745], [8.708, 11.945, 6.924], [0.11, 8.37, 11.069], [11.728, 5.251, 11.803], [11.499, 8.537, 1.884], [9.858, 1.7, 5.552], [9.972, 4.608, 9.429], [4.486, 11.126, 10.269], [9.622, 0.092, 12.032], [12.168, 0.602, 7.136], [7.454, 7.01, 8.815], [9.972, 5.708, 1.707], [4.322, 9.94, 5.261], [8.811, 6.676, 4.393], [10.64, 11.4, 4.362], [8.472, 4.459, 6.699], [8.69, 3.184, 3.169], [0.451, 11.147, 2.618], [10.135, 1.655, 9.152], [0.711, 0.994, 4.207], [7.351, 9.857, 4.608], [6.234, 4.918, 4.594], [0.903, 3.374, 1.773], [9.659, 9.853, 11.834], [2.241, 1.238, 11.542], [6.555, 12.027, 0.033], [4.624, 6.034, 8.123], [1.637, 6.397, 0.605], [1.528, 11.059, 9.428], [10.136, 7.654, 9.694]]}}, "structure_relaxed_by_dft": {"cubic_cell_side_angstrom": 12.629, "positions_angstrom": {"P": [[8.546, 9.775, 9.159], [3.587, 11.375, 7.648], [2.755, 11.567, 3.667], [10.778, 11.058, 1.27], [2.534, 4.081, 8.118], [6.206, 11.958, 5.68], [0.767, 0.765, 1.183], [6.218, 3.786, 11.962], [1.484, 3.897, 11.718], [1.164, 9.29, 0.652], [10.883, 3.432, 1.362], [8.246, 1.01, 1.495], [9.619, 9.062, 3.722], [8.038, 1.74, 7.615], [10.39, 7.44, 12.38], [5.014, 8.311, 9.633], [5.925, 7.468, 0.555], [11.2, 3.337, 7.189], [1.944, 8.404, 5.56], [11.401, 10.635, 6.748], [11.275, 6.409, 3.833], [4.392, 0.899, 0.512], [0.133, 0.636, 9.791], [12.264, 6.169, 9.236]], "Ta": [[6.365, 7.485, 6.14], [4.001, 6.397, 1.987], [8.093, 0.207, 3.928], [5.582, 1.479, 11.084], [5.85, 7.624, 3.434], [2.934, 1.253, 2.387]], "Zr": [[6.207, 10.018, 7.792], [4.615, 3.416, 6.813], [3.762, 3.679, 0.504], [10.867, 0.947, 2.12], [8.155, 6.091, 11.647], [3.084, 8.741, 7.974], [12.035, 8.623, 4.917], [6.661, 1.995, 5.367], [5.117, 6.073, 11.184], [8.26, 8.145, 1.53], [8.783, 3.003, 12.35], [5.371, 9.707, 1.681], [11.877, 2.119, 11.885], [7.69, 12.256, 9.844], [0.349, 3.381, 9.239], [1.121, 5.998, 3.821], [3.696, 0.735, 5.447], [6.777, 5.197, 1.578], [1.403, 10.996, 5.993], [1.48, 6.184, 7.048], [8.372, 10.962, 2.058], [6.816, 9.098, 11.224], [11.385, 3.86, 4.128], [2.5, 8.84, 2.884], [2.14, 6.106, 10.169], [3.757, 6.583, 5.108], [3.548, 3.68, 3.732], [7.047, 3.468, 9.38], [5.552, 0.654, 8.056], [1.143, 3.401, 5.965], [3.484, 8.604, 12.047], [2.471, 1.192, 8.228], [12.526, 11.538, 12.09], [10.977, 11.011, 9.346], [3.943, 3.45, 10.103], [5.309, 12.146, 3.047], [6.049, 2.276, 2.026], [12.614, 8.602, 7.963], [11.131, 6.061, 6.654], [2.878, 11.353, 0.759], [9.386, 8.786, 6.74], [8.735, 11.886, 6.956], [0.051, 8.344, 11.075], [11.705, 5.245, 11.802], [11.548, 8.511, 1.879], [9.897, 1.67, 5.509], [9.974, 4.563, 9.434], [4.461, 11.111, 10.271], [9.571, 0.084, 12.038], [12.214, 0.626, 7.115], [7.446, 7.021, 8.733], [9.954, 5.713, 1.68], [4.299, 9.949, 5.262], [8.758, 6.619, 4.383], [10.597, 11.363, 4.402], [8.547, 4.376, 6.677], [8.673, 3.192, 3.192], [0.416, 11.133, 2.617], [10.143, 1.618, 9.15], [0.733, 1.023, 4.221], [7.373, 9.835, 4.707], [6.241, 4.942, 4.606], [0.863, 3.373, 1.74], [9.621, 9.85, 11.804], [2.225, 1.25, 11.532], [6.497, 11.944, 0.014], [4.607, 6.063, 8.14], [1.616, 6.43, 0.591], [1.559, 11.006, 9.451], [10.119, 7.641, 9.645]]}}, "run_times": ["tight r²SCAN relaxation in our DFT code, 6 runs (100 atoms): 27 to 47 s each on 16 vCPUs (AMD EPYC).", "r²SCAN relaxations in our DFT code at a strain of each sign, 21 runs (100 atoms): 45 to 247 s each on 16 vCPUs (AMD EPYC, Intel Xeon)."]}